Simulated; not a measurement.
{"series": "Added F atoms in amorphous Ga–Zn oxide (Ga:Zn = 1:2)", "what_changes": "the site", "about": "These values are gathered from the members' own records, and the series may have further members that aren't given here. A pair of members is compared in the methods that have both. The methods disagree on it if two put it in opposite orders, each by more than any stated margin, and it's otherwise too close to tell if one is within that margin. Signs are counted likewise. A percentage is null where the mean size is within the margin. Agreement between methods doesn't show that they're right.", "quantities": [{"quantity": "the formation energy at charge −1, in eV", "methods_and_checks": ["Plane-wave PAW DFT in our DFT code, in periodic amorphous cells of about 72 metal atoms that a learned potential quenched and r²SCAN relaxed. r²SCAN found the structures, and the hybrids are single points there. DD-PBE0 has 1/ε∞ of exact exchange, and HISS is a double range-separated hybrid. Each site is an O that was chosen at random, apart from its cell's others. \"HSE06, relaxed\" is no single point, but has each structure converged again in HSE06. At each charge DFT relaxed starting structures about the site. Where a first round of those gave a form of the wanted sort, with an even number of electrons, a learned potential proposed more. The lowest form of that sort was taken, which needn't be the lowest in the cell. Where hops were searched, it then settled, step by step, into any lower minimum that it reaches with its charge kept, either over less than 0.2 eV or, if that minimum is no hop away, by a way no higher than its lowest hop. The film wasn't annealed about it. Only the ion F⁻ was searched, between the film's atoms or in the place of an O that it pushes out. The first starts lay within about 3.5 Å of the chosen O, and were followed wherever they relaxed to. A formation energy has the Fermi level at the same method's conduction edge, counts F from ½F₂ at rest, and has Kumagai and Oba's correction for a charge's images. A site that has no such form, as one that traps nothing, has no value. At 30 sites of ten such defects in three compositions, r²SCAN's search was repeated with up to twice the starts and other random shakes. Of their 55 forms, 51 kept their energy within 0.05 eV. The other four differed by 0.3 to 0.5 eV (20 to 35% of r²SCAN's mean gap), two each way, so a search can miss a lower form. In cells four times as large, relaxed again in r²SCAN at the lower cutoff and with no new search, 55 formation energies moved by 0.13 eV, and 39 levels by 0.12 (root mean squares; both about 9% of that gap). Those of charged added O, of two holes and of two trapped electrons moved by up to 0.5. At the same structures, 16 r²SCAN levels differed in VASP by 0.04 eV, and 47 formation energies by 0.08 (root mean squares; 3 and 6% of that gap). No energy or level of this defect in an amorphous film was compared with a measurement, so those and their trends with composition are unchecked. In crystals, the enthalpies of making ZnF₂ and GaF₃ from their metals' oxides and F₂, with O₂ given off, were compared with measured ones, at 298 K and with r²SCAN's harmonic modes. HSE06's were 2.5% off (0.05 eV for each F; a root mean square), within our bar of 0.2 eV, r²SCAN's and DD-PBE0's 3%, and HISS's 6%. HSE06's gap of amorphous InGaZnO₄ is 21% under measured ones, and DD-PBE0's and HISS's are 8 to 9% over."], "members": [{"member": "cell 1, site 123", "note": "Its own metals are Zn3.", "r²SCAN": -3.52, "HSE06": -3.57, "DD-PBE0": -4.16, "HISS": -4.2, "HSE06, relaxed": -3.58}, {"member": "cell 1, site 154", "note": "Its own metals are Zn3.", "r²SCAN": -3.53, "HSE06": -3.57, "DD-PBE0": -4.16, "HISS": -4.16, "HSE06, relaxed": -3.58}, {"member": "cell 2, site 131", "note": "Its own metals are GaZn2.", "r²SCAN": -3.25, "HSE06": -3.29, "DD-PBE0": -3.89, "HISS": -4.01, "HSE06, relaxed": -3.3}, {"member": "cell 2, site 134", "note": "Its own metals are GaZn2. Its defect led to a lower form of the cell.", "r²SCAN": -3.19, "HSE06": -3.22, "DD-PBE0": -3.8, "HISS": -3.85, "HSE06, relaxed": -3.23}, {"member": "cell 3, site 113", "note": "Its own metals are GaZn2. A form of it settled lower while its hops were searched.", "r²SCAN": -3.08, "HSE06": -3.07, "DD-PBE0": -3.66, "HISS": -3.67, "HSE06, relaxed": -3.08}, {"member": "cell 3, site 124", "note": "Its own metals are GaZn2.", "r²SCAN": -3.66, "HSE06": -3.71, "DD-PBE0": -4.31, "HISS": -4.38, "HSE06, relaxed": -3.72}, {"member": "cell 4, site 104", "note": "Its own metals are Zn3.", "r²SCAN": -3.46, "HSE06": -3.55, "DD-PBE0": -4.14, "HISS": -4.22, "HSE06, relaxed": -3.56}, {"member": "cell 4, site 120", "note": "Its own metals are Zn3. A form of it settled lower while its hops were searched.", "r²SCAN": -3.46, "HSE06": -3.55, "DD-PBE0": -4.14, "HISS": -4.22, "HSE06, relaxed": -3.56}, {"member": "cell 5, site 113", "note": "Its own metals are Zn3.", "r²SCAN": -3.64, "HSE06": -3.68, "DD-PBE0": -4.28, "HISS": -4.31, "HSE06, relaxed": -3.69}, {"member": "cell 5, site 116", "note": "Its own metals are Zn3.", "r²SCAN": -3.81, "HSE06": -3.89, "DD-PBE0": -4.47, "HISS": -4.5, "HSE06, relaxed": -3.91}, {"member": "cell 6, site 126", "note": "Its own metals are Zn3.", "r²SCAN": -3.76, "HSE06": -3.83, "DD-PBE0": -4.41, "HISS": -4.45, "HSE06, relaxed": -3.84}, {"member": "cell 6, site 73", "note": "Its own metals are Zn3.", "r²SCAN": -3.76, "HSE06": -3.83, "DD-PBE0": -4.41, "HISS": -4.45, "HSE06, relaxed": -3.84}, {"member": "cell 7, site 107", "note": "Its own metals are Zn3.", "r²SCAN": -3.96, "HSE06": -4.03, "DD-PBE0": -4.58, "HISS": -4.57, "HSE06, relaxed": -4.03}, {"member": "cell 7, site 122", "note": "Its own metals are Zn4.", "r²SCAN": -3.44, "HSE06": -3.52, "DD-PBE0": -4.14, "HISS": -4.25, "HSE06, relaxed": -3.52}], "agreement": {"margin": 0.05, "all methods": {"on_each_member's_sign": {"agree": 14, "disagree": 0}, "on_each_pair's_order": {"agree": 77, "disagree": 3, "too_close_to_tell": 11}}, "HSE06 against r²SCAN": {"on_each_member's_sign": {"agree": 14, "disagree": 0}, "on_each_pair's_order": {"agree": 77, "disagree": 0, "too_close_to_tell": 14}, "mean_difference": -0.0564, "mean_absolute_difference_as_percent_of_the_mean_size": 1.6, "mean_absolute_difference_in_changes_between_members_as_percent_of_their_mean_size": 10.6}, "DD-PBE0 against r²SCAN": {"on_each_member's_sign": {"agree": 14, "disagree": 0}, "on_each_pair's_order": {"agree": 77, "disagree": 0, "too_close_to_tell": 14}, "mean_difference": -0.645, "mean_absolute_difference_as_percent_of_the_mean_size": 18.2, "mean_absolute_difference_in_changes_between_members_as_percent_of_their_mean_size": 11.9}, "HISS against r²SCAN": {"on_each_member's_sign": {"agree": 14, "disagree": 0}, "on_each_pair's_order": {"agree": 77, "disagree": 3, "too_close_to_tell": 11}, "mean_difference": -0.694, "mean_absolute_difference_as_percent_of_the_mean_size": 19.6, "mean_absolute_difference_in_changes_between_members_as_percent_of_their_mean_size": 25.0}, "HSE06, relaxed against r²SCAN": {"on_each_member's_sign": {"agree": 14, "disagree": 0}, "on_each_pair's_order": {"agree": 79, "disagree": 0, "too_close_to_tell": 12}, "mean_difference": -0.0657, "mean_absolute_difference_as_percent_of_the_mean_size": 1.9, "mean_absolute_difference_in_changes_between_members_as_percent_of_their_mean_size": 10.7}}}, {"quantity": "the barrier of the lowest hop found at charge −1 (F moves to another place), in eV"}]}